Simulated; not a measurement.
{"formula": "Na2Ni2NpTe4", "space_group": "C2/m", "property": "plasma frequency and Fermi velocity", "method": {"name": "r²SCAN+rVV10", "program": "The DFT code and BoltzTraP2 26.3.1", "known_error": "In our tests on 28 metals, its plasma frequencies missed the measured ones by 13% in the median and were mostly too high, most of all in the magnets Fe and FeSn, at 1.7 and 2.6 times the measured."}, "notes": ["BoltzTraP2 interpolated the bands from 1796 irreducible k-points. The sums over the Fermi surface are at 300 K, without spin–orbit coupling. The plasma frequency is Drude's, unscreened. All electrons are taken to have one mean free path λ, which isn't calculated. Correlations that make electrons heavier are left out.", "In reality an actinide's 5f bands are much changed by spin–orbit coupling and by correlation, which are left out, so these figures are only a rough guide wherever those bands reach the Fermi level.", "These are the figures of the magnetic order that is given, and can change much with that order.", "The remaining notes are on the crystal's structure and ground state.", "A partly filled 5f shell has several states in r²SCAN, and a calculation can end in one that is up to 0.1 eV per atom above the lowest, with another gap and another ranking of the magnetic orders. In our tests, r²SCAN's volumes for metals with moments on uranium, plutonium or americium ran from 6% too small to 15% too large.", "The ground state's moments on neptunium are the spins alone, without the orbital moments that spin–orbit coupling brings. The real moments on neptunium, and their order, may be quite different, and in many such metals they vanish.", "DFT can miss strong correlation in the 5f bands of neptunium, so the real states at the Fermi level may be quite different.", "r²SCAN+rVV10 can give a metal moments that are too large, or that the real one lacks, and can choose the wrong order."], "caution": "The crystal's structure or ground state is in some doubt; see the notes after the results.", "structure": {"cell": {"a": 15.481, "b": 4.117, "c": 8.061, "beta": 112.25}, "sites": [["Na", "4i", 0.1264, 0, 0.5506], ["Ni", "4i", 0.3029, 0, -0.0039], ["Np", "2a", 0, 0, 0], ["Te", "4i", 0.2121, 0, 0.2081], ["Te", "4i", 0.4703, 0, 0.251]], "relaxed_in": "r²SCAN+rVV10", "starting_structure": "a calculated one from the Alexandria database"}, "values": {"plasma_frequency_eV": 1.87, "rms_fermi_velocity_1e5_m_per_s": 2.88, "resistivity_times_mean_free_path_1e-16_ohm_m2": 45.9, "lowest_plasma_frequency_eV": 0.76, "highest_plasma_frequency_eV": 2.73, "resistivity_times_mean_free_path_along_best_axis_1e-16_ohm_m2": 24.8, "resistivity_times_mean_free_path_along_worst_axis_1e-16_ohm_m2": 171, "spin_polarisation_of_current_percent": 34}, "ground_state": {"method": "r²SCAN+rVV10", "program": "dft", "energy_above_hull_meV_per_atom": 110, "magnetic_order": "ferrimagnetic", "kind_of_order_is_decided_in_this_method": false}, "notes_on_the_results": {"notes": ["The plasma frequency is 2.73 eV along b, 1.57 along a and 0.76 normal to the ab plane, with a root mean square of 1.87.", "The resistivity times λ is 24.8 × 10⁻¹⁶ Ω m² along b, 52.1 along a and 171 normal to the ab plane, with a harmonic mean of 45.9.", "The mean plasma frequency is 1.53 eV for the majority spin and 1.07 eV for the minority spin, which add in squares. In these sums the two spins have 0.38 and 0.05 states per eV and atom, with root-mean-square velocities of 2.50 and 4.87 × 10⁵ m/s. With one relaxation time, the current's spin polarisation is 34%, in favour of the majority spin.", "The remaining notes are on the crystal's structure and ground state.", "The magnetic order is undecided, since the lowest states are too close to rank with confidence."]}, "run_times": {"this_property": ["r²SCAN+rVV10 single point with band energies, 10 runs (9 atoms, 480 k-points, spin-polarised): from 2.0 min (bands at 239 k-points) to 4.8 min (bands at 599 k-points) on 16 vCPUs (Intel Xeon), summing to 33 min.", "BoltzTraP2, band interpolation and Boltzmann transport, 4 runs (9 atoms, 10 bands): from 3 s (112 irreducible k-points) to 25 s (1,796 irreducible k-points) on 4 vCPUs, summing to 37 s.", "Together these used 9.0 vCPU-hours."]}}